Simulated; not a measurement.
{"formula": "Na3MnPu2S6", "space_group": "C2/m", "property": "magnetic ground state among collinear orders", "method": {"name": "r²SCAN", "program": "dft", "known_error": "On compounds of Ce, Yb and the actinides in our tests, it told rightly whether a magnet has a net moment or is an antiferromagnet in 29 of 41, and gave moments to 30 of 43 that have no magnetic order."}, "notes": ["The moments are spins alone, and a site's is that within a sphere whose radius is about 0.4 of its atom's shortest bond.", "A label such as S1 counts that element's sites, in the structure's order.", "The values with spin–orbit coupling rest on a further run, with no atom moved and the spins started along c. All the others leave it out. A small change in an actinide's spin doesn't show that the coupling matters little.", "The polarisation is averaged over about 0.1 eV.", "A partly filled 5f shell has several states in r²SCAN, and a calculation can end in one that is up to 0.1 eV per atom above the lowest, with another gap and another ranking of the magnetic orders.", "The moments on plutonium are the spins alone, without the orbital moment, which opposes the spin and is usually as large or larger. The real moments on plutonium, and their order, may be quite different, or they may vanish. With five 5f electrons plutonium's real moment is about 1 μB at most, and with six it is zero, so a larger spin here doesn't mean a larger real moment.", "Without a U, r²SCAN can turn an insulating sulfide or selenide with moments into a metal, as r²SCAN did GaV₄S₈ in our tests, though most such metals had no gap in HSE06 either.", "r²SCAN can give a metal moments that are too large, or that the real one lacks, and can choose the wrong order."], "caution": "Some of these results are doubtful; see the notes after them.", "structure": {"cell": {"a": 6.812, "b": 11.871, "c": 6.985, "beta": 109.21}, "sites": [["Na", "2a", 0, 0, 0], ["Na", "4g", 0, 0.3345, 0], ["Mn", "2d", 0, 0.5, 0.5], ["Pu", "4h", 0, 0.167, 0.5], ["S", "4i", 0.2482, 0, 0.7241], ["S", "8j", 0.2368, 0.3381, 0.7256]], "relaxed_in": "r²SCAN", "starting_structure": "a calculated one from the Alexandria database"}, "values": {"magnetic_order": "ferromagnetic", "kind_of_order_is_decided_in_this_method": false, "net_moment_μB_per_formula_unit": 14.0, "magnetisation_T": 0.61, "site_moments_μB": {"Mn": 4.41, "Pu": 4.43, "S1": -0.04, "S2": -0.04}, "spin_polarisation_at_fermi_level_percent": 100, "whole_band_gap_of_the_insulating_spin_eV": 3.19, "with_spin_orbit": {"sizes_of_spin_moments_μB": {"Mn": 4.41, "Pu": 4.22}, "net_spin_moment_μB_per_formula_unit": 13.69}, "without_it_on_the_same_k_points": {"sizes_of_spin_moments_μB": {"Mn": 4.41, "Pu": 4.43}, "net_spin_moment_μB_per_formula_unit": 14.0}, "list_of_orders": [{"order": "spins opposed in half of the Mn–Pu pairs at 3.94 Å, half at 6.96 Å and 1/4 of the Pu–Pu pairs at 6.97 Å", "energy_meV_per_magnetic_atom": -2.0}, {"order": "spins opposed in half of the Mn–Pu pairs at 3.94 Å, half at 6.96 Å and 3/4 of the Pu–Pu pairs at 6.97 Å", "energy_meV_per_magnetic_atom": -1.6}, {"order": "parallel spins", "energy_meV_per_magnetic_atom": 0}, {"order": "spins opposed in all of the Mn–Pu pairs at 3.94 Å, none at 6.96 Å and all of the Pu–Pu pairs at 6.97 Å", "energy_meV_per_magnetic_atom": 3.6}, {"order": "Mn opposed to Pu (spins opposed in all of the Mn–Pu pairs at 3.94 Å, all at 6.96 Å and none of the Pu–Pu pairs at 6.97 Å)", "energy_meV_per_magnetic_atom": 3.9}]}, "ground_state": {"method": "r²SCAN", "program": "dft", "energy_above_hull_meV_per_atom": 12}, "notes_on_the_results": {"notes": ["By their coarse meshes of k-points, the list's energies can be several meV off.", "The magnetic order is undecided, since the lowest states are too close to rank with confidence. One of them has a net moment of 4.0 μB per formula unit, and the values are for another.", "This is the lowest state found from 14 collinear starts. The list's distances and energies, per Mn or Pu atom, are from rougher runs with fewer k-points, on the structure to which parallel spins first relaxed. With the two compared states relaxed and with the full k-points, the best other state, with Mn opposed to Pu, lies 0.3 meV per Mn or Pu atom higher. The list leaves out further states, from +0.7 up.", "Parallel spins gain 13.4 meV per Mn or Pu atom by a distortion that changes the crystal's symmetry, to which an opposed order led, and the comparison allows for that. Much of that gain may come from another filling of the f orbitals, and not from the atoms' moves.", "A distortion to a lower symmetry strains the crystal by up to 0.7% and shifts atoms by up to 0.02 Å, which is averaged out in the structure that is given.", "The ground state's Fermi level lies less than 0.1 eV above a gap of about 0.4 eV, with 1 electron between them for every 12 atoms. It is a half-metal, with its gap in the minority spin. r²SCAN puts the filled 5f levels of plutonium too high and the empty ones too low, which can close a gap, and then makes its magnetic order and spin polarisation unreliable."]}}